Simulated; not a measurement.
{"formula": "Fr3Co2Br8", "space_group": "R-3m", "property": "plasma frequency and Fermi velocity", "method": {"name": "r²SCAN+U+rVV10 (U = 2.3 eV on Co)", "program": "The DFT code and BoltzTraP2 26.3.1", "known_error": "In our tests on 28 metals, its plasma frequencies missed the measured ones by 13% in the median and were mostly too high, most of all in the magnets Fe and FeSn, at 1.7 and 2.6 times the measured."}, "notes": ["BoltzTraP2 interpolated the bands from 132 irreducible k-points. The sums over the Fermi surface are at 300 K, without spin–orbit coupling. The plasma frequency is Drude's, unscreened. All electrons are taken to have one mean free path λ, which isn't calculated. Correlations that make electrons heavier are left out.", "These figures depend on the U, and this method can leave a real Mott insulator metallic.", "These are the figures of the magnetic order that is given, and can change much with that order.", "The remaining notes are on the crystal's structure and ground state.", "Nearly all the compounds of Fr from which the hull is built are copies of like elements' compounds, so a missing competing phase is likelier than usual.", "r²SCAN+U+rVV10 can choose the wrong magnetic order, or give one to a crystal that really has none."], "caution": "The crystal's structure or ground state is in some doubt; see the notes after the results.", "structure": {"cell": {"a": 7.426, "c": 30.248}, "sites": [["Fr", "3a", 0, 0, 0], ["Fr", "6c", 0, 0, 0.2083], ["Co", "6c", 0, 0, 0.4064], ["Br", "6c", 0, 0, 0.3279], ["Br", "18h", 0.1623, 0.8377, 0.1035]], "relaxed_in": "r²SCAN+U+rVV10 (U = 2.3 eV on Co)", "starting_structure": "a guess, made by putting other elements into another crystal's structure, with its cell estimated from like compounds, by learned potentials and a fit to DFT's volumes"}, "values": {"plasma_frequency_eV": 0.99, "rms_fermi_velocity_1e5_m_per_s": 1.42, "resistivity_times_mean_free_path_1e-16_ohm_m2": 81.9, "lowest_plasma_frequency_eV": 0.21, "highest_plasma_frequency_eV": 1.21, "resistivity_times_mean_free_path_along_best_axis_1e-16_ohm_m2": 56.1, "resistivity_times_mean_free_path_along_worst_axis_1e-16_ohm_m2": null, "spin_polarisation_of_current_percent": 100}, "ground_state": {"method": "r²SCAN+U+rVV10", "program": "dft", "energy_above_hull_meV_per_atom": 66, "magnetic_order": "ferromagnetic", "kind_of_order_is_decided_in_this_method": false}, "notes_on_the_results": {"notes": ["The plasma frequency is 1.21 eV in the ab plane and 0.21 along c, with a root mean square of 0.99.", "The resistivity times λ is 56.1 × 10⁻¹⁶ Ω m² in the ab plane and 1100 along c, with a harmonic mean of 81.9. A product of over 999 isn't given as a value, since it is only rough, and the k-mesh's noise can make it far too low.", "The mean plasma frequency is 0.99 eV for the majority spin and 0.05 eV for the minority spin, which add in squares. In these sums the two spins have 0.67 and 0.02 states per eV and atom, with root-mean-square velocities of 1.44 and 0.35 × 10⁵ m/s. With one relaxation time, the current's spin polarisation is 100%, in favour of the majority spin.", "The remaining notes are on the crystal's structure and ground state.", "The magnetic order is undecided, since the lowest states are too close to rank with confidence.", "The crystal comes out as a metal with its U, which suits insulators: a U favours moments, and an order of charges or orbitals that would open a gap can be missed."]}, "run_times": {"this_property": ["r²SCAN+U+rVV10 single point with band energies, 5 runs (13 atoms, 196 k-points, spin-polarised): from 97 s (bands at 28 k-points) to 5.1 min (bands at 320 k-points) on 16 vCPUs (Intel Xeon), summing to 14 min.", "BoltzTraP2, band interpolation and Boltzmann transport, 3 runs (13 atoms): from 3 s (15 bands, 28 irreducible k-points) to 4 s (14 bands, 132 irreducible k-points) on 4 vCPUs, summing to 11 s.", "Together these used 3.8 vCPU-hours."]}}